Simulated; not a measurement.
{"formula": "Rb3IrH6", "space_group": "Fm-3m", "property": "elastic stiffness", "method": {"name": "r²SCAN, from the stresses under strains of about 1% with the atoms relaxed, at 0 K", "program": "dft", "known_error": "In our tests of r²SCAN on semiconductors and insulators without moments, the bulk modulus was typically 6% from the measured one (167 crystals), and the shear modulus 4%, mostly too high (57)."}, "notes": ["The constants are the independent ones, in Voigt's notation.", "The first three moduli are a polycrystal's, as Hill's means of Reuss's and Voigt's bounds, and they give the sound speeds and the Debye temperature. The hydrostatic bulk modulus is a single crystal's, in the limit of zero pressure. The minimum conductivity is Cahill's estimate of what vibrations alone would carry in the same solid fully disordered, at high temperature, and isn't the crystal's.", "An elastically stable crystal can still have unstable vibrations.", "The values leave out spin–orbit coupling.", "The remaining notes are on the crystal's structure and ground state.", "The gap in r²SCAN is typically 20 to 30% too narrow, by our tests.", "With spin–orbit coupling a gap in r²SCAN is usually too narrow, so it needn't be nearer the real one than the gap without."], "structure": {"cell": {"a": 8.681}, "sites": [["Rb", "4a", 0, 0, 0], ["Rb", "8c", 0.25, 0.25, 0.25], ["Ir", "4b", 0.5, 0.5, 0.5], ["H", "24e", 0.3071, 0, 0]], "relaxed_in": "r²SCAN", "starting_structure": "a calculated one from the Alexandria database"}, "values": {"bulk_modulus_GPa": 26.6, "shear_modulus_GPa": 15.8, "young_modulus_GPa": 39.6, "poisson_ratio": 0.25, "elastically_stable": true, "elastic_constants_GPa": {"C11": 53.7, "C12": 13.0, "C44": 13.4}, "density_g_per_cm3": 4.62, "hydrostatic_bulk_modulus_GPa": 26.6, "bulk_modulus_bounds_GPa": [26.6, 26.6], "shear_modulus_bounds_GPa": [15.5, 16.2], "universal_anisotropy_index": 0.23, "bulk_over_shear_modulus": 1.68, "young_moduli_along_x_y_z_GPa": [48.6, 48.6, 48.6], "linear_compressibilities_along_x_y_z_per_TPa": [12.5, 12.5, 12.5], "longitudinal_sound_speed_km_per_s": 3.21, "transverse_sound_speed_km_per_s": 1.85, "mean_sound_speed_km_per_s": 2.06, "debye_temperature_K": 241, "minimum_lattice_thermal_conductivity_W_per_m_K": 0.6}, "ground_state": {"method": "r²SCAN", "program": "dft", "energy_above_hull_meV_per_atom": 0, "magnetic_order": "none"}, "run_times": {"this_property": ["r²SCAN relaxation in a fixed cell for the elastic constants, 2 runs (10 atoms, 5×5×5 k-mesh): 13 s (3 steps) and 14 s (4 steps) on 4 vCPUs (Intel Xeon)."]}}